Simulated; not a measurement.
{"formula": "Ti2NbGa4", "space_group": "I4/mmm", "property": "electric field gradients and quadrupole couplings", "method": {"name": "r²SCAN", "program": "our DFT code", "known_error": "In our tests on 74 crystals, 83 quadrupole couplings of various elements lay typically 10% from the measured ones, and within 25% four times in five, though small ones can be far off."}, "notes": ["The gradients are for atoms at rest. Vzz is the tensor's principal value of largest size. A coupling is the size of eQVzz/h, for the isotope's tabulated quadrupole moment Q (Stone, IAEA, INDC(NDS)-0833, 2021)."], "caution": "Some of these results are doubtful; see the notes after them.", "values": {"sites": {"Ti": {"Vzz_1e21_V_per_m2": -3.98, "asymmetry": 0.0, "isotope": "49Ti", "quadrupole_coupling_size_MHz": 23.8, "highest_NQR_line_MHz": 5.1}, "Nb": {"Vzz_1e21_V_per_m2": 7.97, "asymmetry": 0.0, "isotope": "93Nb", "quadrupole_coupling_size_MHz": 61.7, "highest_NQR_line_MHz": 10.3}, "Ga": {"Vzz_1e21_V_per_m2": -6.96, "asymmetry": 0.63, "Vzz_axis": "at right angles to c", "isotope": "69Ga", "quadrupole_coupling_size_MHz": 28.8, "highest_NQR_line_MHz": 15.3}}}, "structure": {"cell": {"a": 6.413, "c": 5.388}, "sites": [["Ti", "4d", 0, 0.5, 0.25], ["Nb", "2a", 0, 0, 0], ["Ga", "8h", 0.3036, 0.3036, 0]], "relaxed_in": "r²SCAN", "starting_structure": "a calculated one from the Alexandria database"}, "ground_state": {"method": "r²SCAN", "program": "our DFT code", "energy_above_hull_meV_per_atom": 51, "magnetic_order": "none"}, "repeats": [{"of": "a calculation of field gradients", "report": ["Electric field gradients at Ga, by VASP in r²SCAN, for the crystal at rest. Vzz is the tensor's principal value of largest size, in 10²¹ V/m², and η its asymmetry. C_Q is the size of eQVzz/h, for ⁶⁹Ga, which has spin 3/2 and Q = +171 mb. Every atom is held where it was in our DFT code's calculation of the field gradients.", "Ga: Vzz = −6.85 at right angles to c and η = 0.64, so ⁶⁹Ga has C_Q = 28.3 MHz and its NQR line at 15.1 MHz.", "Vzz at other sites: Ti −4.25, Nb +8.20.", "In our tests in r²SCAN, gradients of over 10²¹ V/m² differed between the two codes by 2.5% in the median, and by 14% or more at one site in ten.", "The number of sites follows from the structure, which the repeat holds, so it isn't checked."]}], "notes_on_the_results": {"notes": ["By Löwdin's projections, Ga's p orbital along the axis of Vzz holds 0.87 electrons, and the two across it 0.77 each on average. These counts move charge from anions to cations, so they compare only between sites with like neighbours, and to about 0.03 electron. In our tests an imbalance of under 0.2 electron followed the gradient poorly.", "At Ti and Nb, a coarser mesh of k-points may change the gradient by up to a quarter, or by 0.04 × 10²¹ V/m² where it is small."]}, "run_times": {"this_property": ["Our DFT code, r²SCAN single point with electric field gradients (7 atoms, 16×16×16 k-mesh): 20 s on 16 vCPUs (AMD EPYC).", "Our DFT code, r²SCAN single point with electric field gradients (7 atoms, 12×12×12 k-mesh): 24 s on 4 vCPUs (AMD EPYC).", "Our DFT code, r²SCAN single point (7 atoms, 768 k-points): 17 s on 4 vCPUs (Intel Xeon).", "Together these used 8.1 vCPU-minutes."]}}